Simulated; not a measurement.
{"formula": "Sc2Ni3Pt3", "space_group": "Pmmm", "property": "surface energy and work function", "of": {"face": "(0 1 0)", "terminations": ["Ni2Pt2, with Sc2NiPt at 1.94 Å beneath it as cut", "Sc2NiPt, with Ni2Pt2 at 1.94 Å beneath it as cut"]}, "method": {"name": "r²SCAN on a slab", "program": "dft", "known_error": "In our r²SCAN tests on four faces of Fe and Ni, work functions were 0.25 to 1.0 eV too low, and Fe's mean surface energy matched measurement; other magnets' are untested."}, "notes": ["The slab was started in the crystal's magnetic order, and no other was tried at the face.", "The surface stress is rough: in our test on one face of a metal, it went from 0.8 to 1.9 N/m with the mesh and the thickness.", "The moments are sizes, for each element's outermost atoms, however deep those lie. Each is within a sphere whose radius is about 0.4 of its atom's shortest bond, so a change in that bond at the face changes the value by that alone.", "The cut breaks 13.6 Ni–Pt (2.67 to 2.71 Å), 13.6 Sc–Ni (2.70 to 2.76 Å), 13.6 Sc–Pt (2.71 Å), 6.8 Ni–Ni (2.71 Å) and 6.8 Pt–Pt (2.79 Å) bonds per nm², for the two new faces together.", "The slab's two sides differ, so its energy and stress are their means, and any pair of numbers is in the order of the terminations.", "The slab is bare and stoichiometric. A learned potential (PET-OMat) chose its cut and starting positions, from which r²SCAN relaxed it, with its middle held. A reconstruction may have been missed, and no other thickness was tried.", "The values leave out spin–orbit coupling.", "The remaining notes are on the crystal's structure and ground state.", "r²SCAN can give a metal moments that are too large, or that the real one lacks, and can choose the wrong order."], "caution": "The crystal's structure or ground state is in some doubt; see the notes after the results.", "values": {"mean_surface_energy_J_per_m2": 2.2, "work_function_eV": [4.76, 4.14], "mean_tensile_surface_stress_averaged_over_directions_N_per_m": 1.6, "outer_atoms_move_out_from_slab_middle_A": [{"Ni": -0.1, "Pt": -0.06}, {"Sc": 0.04, "Ni": -0.29, "Pt": -0.05}], "moment_within_spheres_of_topmost_atoms_μB": [{"Ni": 0.72}, {"Ni": 0.08}], "their_moment_within_spheres_in_the_crystal_μB": [{"Ni": 0.5}, {"Ni": 0.46}]}, "structure": {"cell": {"a": 3.802, "b": 3.875, "c": 7.709}, "sites": [["Sc", "2q", 0, 0, 0.2445], ["Ni", "1b", 0.5, 0, 0], ["Ni", "1e", 0, 0.5, 0], ["Ni", "1g", 0, 0.5, 0.5], ["Pt", "1d", 0.5, 0, 0.5], ["Pt", "2t", 0.5, 0.5, 0.2389]], "relaxed_in": "r²SCAN", "starting_structure": "a guess, made by putting other elements into another crystal's structure, and relaxing or resizing it with learned potentials", "slab": {"atoms": 24, "thickness_A": 11.6, "surface_cell": {"a": 3.8, "b": 7.71, "gamma": 90.0}}}, "ground_state": {"method": "r²SCAN", "program": "dft", "energy_above_hull_meV_per_atom": 2, "magnetic_order": "ferromagnetic"}, "notes_on_the_results": {"notes": ["The remaining notes are on the crystal's structure and ground state.", "Learned potentials relaxed some other structures of this formula and put them higher, and DFT didn't calculate them, so one may still be lower."]}, "run_times": {"this_property": ["The learned potential PET-OMat, first guess at the structure, which DFT may not use (8 atoms): 13 s on 4 vCPUs (AMD EPYC).", "The learned potential PET-OMat, screening and relaxations of candidate slabs, 3 runs (at most 96 atoms): from 17 s (1 face) to 2.0 min (12 faces) on 16 vCPUs, summing to 2.9 min.", "r²SCAN relaxation in a fixed cell, 3 runs (spin-polarised, cell with vacuum, 4 steps): from 51 s (16 atoms, 100 k-points) to 3.4 min (40 atoms, 28 k-points) on 16 vCPUs, summing to 5.2 min.", "r²SCAN single point, 6 runs (spin-polarised): from 19 s (8 atoms, 1,890 k-points) to 1.8 min (40 atoms, 60 k-points, cell with vacuum) on 16 vCPUs, summing to 5.9 min.", "Together these used 3.7 vCPU-hours.", "These runs were for 3 cuts of its faces together."]}}